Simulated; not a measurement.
{"fragment": "SiHI2", "formula": "SiHI2", "covered_by": "PF3*, 7 in the cell, or 4.4 a nm²", "face": "PtSi(011)", "about": "Part of a network of reactions for the thermal atomic layer deposition of PtSi on itself. The slab was cut from the crystal at rev-vdW-DF2's lattice (a = 5.657, b = 3.626, c = 5.967 Å), and is 8.2 Å thick, with its lowest 50% of atoms held and Si outermost. In rev-vdW-DF2 it had the lowest surface energy of 37 endings of 9 low-index faces that aren't polar, each in its smallest cell, at chemical potentials midway between those of the film's equilibria with its two neighbouring solids. In rev-vdW-DF2's tests of this slab with Cl, CO and an adatom, a finer k-mesh than the energies' moved an energy of adsorption by up to 0.02 eV (1.4%), and more held layers by 0.11 eV (9.7%), where the percentages are of those energies' mean size.", "method": "Plane-wave PAW DFT in our DFT code. rev-vdW-DF2 made the structures and vibrations, from starts that learned potentials proposed, and r²SCAN+rVV10, optB88-vdW and RPBE are single points on those structures. optB88-vdW is close kin to rev-vdW-DF2, so their agreement shows little. RPBE has no dispersion, so it binds large fragments too weakly, to the slab and to each other. A star marks what is adsorbed. Energies are electronic, with no zero-point energy unless they say so. PET-MAD ran with D3 dispersion. The slab is Pt48Si48, with its lowest 48 atoms held, in a cell of 1.58 nm² by 25 Å, with a dipole correction. Its k-mesh is 2×2 shifted for structures and 2×2 shifted for energies, which are extrapolated from a Gaussian smearing of 0.2 eV. Each energy had a search for lower electronic states. rev-vdW-DF2's also tested for a magnet, and the other methods have spin only where it found one. In a bond or a structure the slab's atoms are marked (s) and the layer's (l), and z is from the slab's highest atom under the layer alone. Atoms count as bonded within 1.22 times the sum of their covalent radii plus 0.1 Å, and hollows of different stacking aren't told apart. Wavenumbers are with the slab held still, so by the reduced mass the stretch of a bond to one of its atoms is too low, by up to about half where that atom is much the lighter. The layer is held still too, so the stretch of a heavy atom's bond to one of its light atoms can be several times too low. The layer's copies are spectators, and whatever the equation names is added to them. Every structure has that same count, which stay whole on the slab but are arranged anew, and its energy is taken against the layer alone, as its own search arranged it, which needn't be the lowest way. What is added can squeeze the spectators into the rest of a small cell, which can cost more than on a wide face at this coverage. Only a metal atom that is added, bare or in a complex, may bond to spectators, and not if one of its ligands is their like. Any other bond to one counts as another species, and so as another step. Whether such a layer would form, or last at a process's temperature, isn't tested here.", "the_layer_alone_in_rev-vdW-DF2": {"copies_by_their_bonds": {"P to 1 Pt": 3, "P to 1 Si": 2, "P to 2 Si": 2}}, "known_errors": ["Against 9 binding energies of H, O and small molecules on Ru, Rh and Ir, derived from measurements, the mean absolute error was 0.33 eV (29% of the mean size) in rev-vdW-DF2, 0.49 (43%) in r²SCAN+rVV10, 0.33 (29%) in optB88-vdW and 0.29 (25%) in RPBE. In rev-vdW-DF2, all of them were too strong. RPBE's error is mostly that of NH₃ and two alkanes, which it binds too weakly or not at all. In rev-vdW-DF2, 7 differences between them of over 0.2 eV (0.61 on average) were 25% off, and 100% had the right sign. So rev-vdW-DF2 missed our pass mark (0.2 eV and 25%, with differences under 50% off and 85% right in sign). Trends between faces are barely tested. No measured case had a halogen, a precursor or a large ligand, or was on Mo or a compound.", "That check is of clean faces. Among spectators only two values were checked, water's binding among O on Ru and CO's barrier to burning among O on Rh (with 0.44 of a layer, against the measured 0.5), and the mean absolute error was 0.18 eV (20% of the mean size) in rev-vdW-DF2, 0.33 (37%) in r²SCAN+rVV10, 0.18 (21%) in optB88-vdW and 0.27 (30%) in RPBE. These are too few for a pass.", "A lower arrangement may exist. A fragment that is no step's reactant has seldom had such a start.", "Of 161 random states and tops on covered faces, a search twice as long from another seed found one lower by over 0.1 eV for 29 (18%), by 1.12 eV at most, and only a higher one for 25. It found one for 1 of the 2 that had none.", "In 14 random cases with no spin in the narrower cells, VASP's r²SCAN+rVV10 gave the saddles' heights over their two ends within 0.008 eV of this program's on average (1.0% of their mean size), and 0.04 eV at worst."], "search": "The learned potential PET-MAD relaxed 64 starts, and then 48 changes to the lowest. Some were set aside, as a spectator rose out of contact with the slab (26 starts); it broke up (2 starts); a spectator broke up (2 starts); it bonded to a spectator (1 start). Another learned potential relaxed the lowest again. DFT relaxed 5 of the proposed structures.", "reaction": "2 HI(g) + SiH4(g) → SiHI2* + 2.5 H2(g)", "its_energy_eV": {"covered": {"rev-vdW-DF2": -1.99, "r²SCAN+rVV10": -2.36, "optB88-vdW": -2.11, "RPBE": -0.45, "range": "1.91 eV, 111% of their mean size (0.37 eV without RPBE)", "signs": "agree"}, "clean": {"rev-vdW-DF2": -2.64, "r²SCAN+rVV10": -2.86, "optB88-vdW": -2.72, "RPBE": -1.85}}, "rise_from_the_clean_face_eV": {"rev-vdW-DF2": 0.65, "r²SCAN+rVV10": 0.5, "optB88-vdW": 0.62, "RPBE": 1.41, "range": "0.91 eV, 114% of their mean size (0.15 eV without RPBE)", "signs": "agree"}, "in_rev-vdW-DF2": {"bonded": "I to 1 Si; Si to 1 Si", "bonded_on_the_clean_face": "Si to 1 Si", "bonds_to_the_slab_Å": {"I1–Si(s)": [2.73], "Si2–Si(s)": [2.41]}, "own_bonds_Å": {"I1–Si2": 2.55, "Si2–H3": 1.49, "Si2–I4": 2.48}, "bader_charge_e": 0.11, "bader_charges_e": {"I1": -0.3, "Si2": 1.37, "H3": -0.59, "I4": -0.37}, "work_function_eV": {"the_layer_alone": 5.49, "with_it": 5.17}, "wavenumbers_cm-1": "38 50 67 72 93 100 223 303 360 641 694 2168", "to_the_nearest_spectators_Å": ["H3–F(l) 2.58", "Si2–F(l) 2.74", "I1–F(l) 2.98"], "structure_Å": "I1 0.00 0.00 2.37; Si2 -2.18 -1.32 2.28; H3 -3.20 -0.31 2.67; I4 -1.76 -2.66 4.32; Si(s) 0.06 0.52 -0.31; Si(s) -2.29 -1.94 -0.05; F(l) -5.41 1.02 2.53; F(l) -4.38 -2.91 2.62; F(l) 2.83 -0.92 2.23"}, "doubts": ["Some of these results are doubtful; see the notes after them."], "notes_on_the_results": {"doubts": ["In rev-vdW-DF2 1 of 5 starts of SiHI2* didn't stay as they were. The lowest of those bonded to a spectator, or changed or pushed off one, 0.33 eV above the given state."]}, "run_times": ["a search for a fragment's layers with the learned potential PET-MAD (144 atoms): 4,446 s on 16 vCPUs (AMD EPYC).", "anneals by molecular dynamics, and relaxations with a learned potential, and not DFT (124 atoms): 162 s on one shared H100.", "relaxations with a learned potential, and not DFT, 2 runs (124 to 128 atoms): 2 s each on one shared H100.", "rev-vdW-DF2 relaxation of a slab in our DFT code, 10 runs (124 to 128 atoms): 139 to 666 s each on 16 vCPUs (AMD EPYC, Intel Xeon).", "rev-vdW-DF2 single point on a slab in our DFT code, with a search for lower electronic states, 5 runs (124 to 128 atoms): 105 to 1,354 s each on 16 vCPUs (AMD EPYC, Intel Xeon).", "a search for a fragment's poses with the learned potential PET-MAD (100 atoms): 682 s on 16 vCPUs (AMD EPYC).", "a search for a fragment's poses among spectators with the learned potential PET-MAD (128 atoms): 1,425 s on 16 vCPUs (Intel Xeon).", "r²SCAN+rVV10 single point on a slab in our DFT code, with a search for lower electronic states, 3 runs (124 to 128 atoms): 188 to 388 s each on 16 vCPUs (AMD EPYC, Intel Xeon).", "optB88-vdW single point on a slab in our DFT code, with a search for lower electronic states, 3 runs (124 to 128 atoms): 57 to 150 s each on 16 vCPUs (AMD EPYC, Intel Xeon).", "RPBE single point on a slab in our DFT code, with a search for lower electronic states, 3 runs (124 to 128 atoms): 34 to 104 s each on 16 vCPUs (AMD EPYC, Intel Xeon).", "rev-vdW-DF2 force constants of an adsorbate by finite differences in our DFT code (128 atoms): 2,154 s on 16 vCPUs (Intel Xeon)."]}